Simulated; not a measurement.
{"formula": "In3CrF6", "space_group": "Fm-3m", "property": "orbital make-up of the electronic states", "method": {"name": "r²SCAN+U (U = 1 eV on Cr), with Löwdin's projections of the states", "program": "our DFT code", "known_error": "In our tests on eleven compounds of Cr to Ni, VASP's U, which acts on other orbitals than our DFT code's, gave the d states 1 to 9 points more of the valence edge, in one made the lowest empty state another band's, and moved the d states' centre up by up to 0.4 eV and the anion's p down by up to 0.6 in the five where those were compared, while another choice of orbitals often changes a share by 10 to 60% of itself."}, "notes": ["Our DFT code projects the states on free atoms' orbitals, made orthogonal by Löwdin's method, and our own script averages over energy, so counts and shares are approximate.", "A shell's centre is the mean energy of the middle 80% of its filled states, over all its element's atoms, and its marks are the means around their 10% and 90% points. Its count includes its share of the bonds, so a formally empty shell has one too.", "What a shell has below the lowest energy that is counted, as in the 2s bands of N, O and F, is left out, so its count can be short.", "Energies are from the valence-band top, and states are counted down to −12 eV, or −17 for In 5s. A shell may have gaps between its marks, so its centre is a mean and needn't be a level. Weight in a distant band can pull a mark far out, and the centre too.", "The U lowers the filled states of the shell that it acts on and raises the empty ones, so these figures depend on its size.", "The shares of the highest filled and the lowest empty state are means over any states that are degenerate with them. Those within 0.3 eV can differ, since a flatter band nearby can outweigh that state.", "The rest of the states lies in shells that aren't named, such as most elements' outer s, or in no orbital, as between the atoms. Most metals' empty p shells aren't projected on, so their neighbours' counts and shares take in part of that weight.", "These states are calculated without spin–orbit coupling, which would split In 5p.", "The remaining notes are on the crystal's structure and ground state.", "In our tests on five chlorides and bromides, the gap in r²SCAN with a U was up to 1.5 eV too narrow. We have tested no fluoride, whose gap may be several eV too narrow.", "r²SCAN+U can choose the wrong magnetic order, or give one to a crystal that really has none."], "caution": "The crystal's structure or ground state is in some doubt; see the notes after the results.", "values": {"filled_shells": {"In 5s": {"electrons_per_atom": 1.8, "centre_eV": -2.58, "lower_mark_eV": -6.2, "upper_mark_eV": -0.3}, "In 5p": {"electrons_per_atom": 0.5, "centre_eV": -4.67, "lower_mark_eV": -6.3, "upper_mark_eV": -1.0}, "Cr 3d": {"electrons_per_atom": 3.9, "centre_eV": -3.05, "lower_mark_eV": -6.2, "upper_mark_eV": -1.1}, "F 2p": {"electrons_per_atom": 5.6, "centre_eV": -4.9, "lower_mark_eV": -6.3, "upper_mark_eV": -3.4}}, "shares_within_0.3_eV_of_the_valence_band_top_percent": {"In 5s": 70, "F 2p": 18, "In 5p": 6, "Cr 3d": 2, "the rest": 4}, "shares_within_0.3_eV_of_the_conduction_band_bottom_percent": {"In 5p": 77, "Cr 3d": 7, "F 2p": 6, "In 5s": 2, "the rest": 9}, "shares_of_the_highest_filled_state_percent": {"In 5s": 86, "F 2p": 11, "the rest": 4}, "shares_of_the_lowest_empty_state_percent": {"In 5p": 79, "Cr 3d": 7, "F 2p": 5, "the rest": 9}}, "structure": {"cell": {"a": 8.894}, "sites": [["In", "4a", 0, 0, 0], ["In", "8c", 0.25, 0.25, 0.25], ["Cr", "4b", 0.5, 0.5, 0.5], ["F", "24e", 0.2846, 0, 0]], "relaxed_in": "r²SCAN+U (U = 1 eV on Cr)", "starting_structure": "a calculated one from the Alexandria database"}, "ground_state": {"method": "r²SCAN+U", "program": "our DFT code", "energy_above_hull_meV_per_atom": 94, "magnetic_order": "antiferromagnetic"}, "notes_on_the_results": {"notes": ["The remaining notes are on the crystal's structure and ground state.", "Another structure of this formula, one from Alexandria in space group R-3, lies 73 meV per atom below the crystal."]}, "run_times": {"this_property": ["Our DFT code, r²SCAN+U single point with density of states (20 atoms, 5×5×5 k-mesh, 11×11×11 k-mesh for the density of states, spin-polarised): 45 s on 16 vCPUs (AMD EPYC)."]}}